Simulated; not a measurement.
{"formula": "Pb2Cu3Cl8", "space_group": "C2/m", "property": "magnetic ground state among collinear orders", "method": {"name": "r²SCAN+rVV10", "program": "dft", "known_error": "On oxides and halides that come out as metals without a U in our tests, it told rightly whether a magnet has a net moment or is an antiferromagnet in 25 of 44, and gave moments to 32 of 38 that have no magnetic order. Its competing phases and elements may have used any of our builds. Put on one zero, their energies agreed within 0.13 meV per atom in nine of ten, but about one magnetic run in fifty ended in another state."}, "notes": ["The moments are spins alone, and a site's is that within a sphere whose radius is about 0.4 of its atom's shortest bond.", "A label such as Cu1 counts that element's sites, in the structure's order.", "r²SCAN binds monovalent Cu in halides too weakly against divalent Cu and the metal, by 0.3 to 0.5 eV for each Cu atom in our tests against measurement. So it makes the real CuCl, CuBr and CuI unstable, and halides with less Cu too stable.", "Without a U, r²SCAN+rVV10 can turn an insulating oxide or halide with moments into a metal.", "r²SCAN+rVV10 can give a metal moments that are too large, or that the real one lacks, and can choose the wrong order."], "caution": "Some of these results are doubtful; see the notes after them.", "values": {"magnetic_order": "ferromagnetic", "kind_of_order_is_decided_in_this_method": false, "net_moment_μB_per_formula_unit": 1.0, "magnetisation_T": 0.037, "site_moments_μB": {"Cu1": 0.21, "Cu2": 0.27, "Cl1": 0.05, "Cl2": 0.05}, "spin_polarisation_at_fermi_level_percent": -100, "whole_band_gap_of_the_insulating_spin_eV": 2.5, "list_of_orders": [{"order": "spins opposed in none of the Cu2–Cu2 pairs at 3.47 Å, all of the Cu1–Cu2 pairs at 3.83 Å, none of the Cu1–Cu1 pairs at 6.80 Å and none of the Cu2–Cu2 pairs at 6.81 Å", "energy_meV_per_magnetic_atom": 0}, {"order": "spins opposed in none of the Cu2–Cu2 pairs at 3.47 Å, half of the Cu1–Cu2 pairs at 3.83 Å, all of the Cu1–Cu1 pairs at 6.80 Å and half of the Cu2–Cu2 pairs at 6.81 Å", "energy_meV_per_magnetic_atom": 0.9}, {"order": "spins opposed in all of the Cu2–Cu2 pairs at 3.47 Å, half of the Cu1–Cu2 pairs at 3.83 Å, all of the Cu1–Cu1 pairs at 6.80 Å and half of the Cu2–Cu2 pairs at 6.81 Å", "energy_meV_per_magnetic_atom": 3.4}]}, "structure": {"cell": {"a": 13.638, "b": 6.984, "c": 6.805, "beta": 106.27}, "sites": [["Pb", "4i", 0.2628, 0, 0.8089], ["Cu", "2a", 0, 0, 0], ["Cu", "4h", 0, 0.2514, 0.5], ["Cl", "4i", 0.1008, 0, 0.4131], ["Cl", "4i", 0.3876, 0, 0.5329], ["Cl", "8j", 0.1078, 0.2392, 0.9185]], "relaxed_in": "r²SCAN+rVV10", "starting_structure": "a calculated one from the Alexandria database"}, "ground_state": {"method": "r²SCAN+rVV10", "program": "dft", "energy_above_hull_meV_per_atom": 80}, "notes_on_the_results": {"notes": ["By their coarse meshes of k-points, the list's energies can be several meV off.", "The polarisation is averaged over about 0.1 eV, and is negative since it favours the minority spin.", "The magnetic order is undecided, since the lowest states are too close to rank with confidence. One of them has opposed spins and no net moment, and the values are for another.", "This is the lowest state found from 19 collinear starts. The list's distances and energies, per Cu, are from rougher runs with fewer k-points, on the structure relaxed from parallel spins. With the full k-points, and relaxed only where that promised a gain, the best other state (spins opposed in none of the Cu2–Cu2 pairs at 3.47 Å, half of Cu1–Cu2 at 3.83 Å, all of Cu1–Cu1 at 6.80 Å and half of Cu2–Cu2 at 6.81 Å) lies 1.0 meV per Cu higher. The list leaves out further states, from +4.6 up.", "It is a half-metal, with its gap in the majority spin.", "Its bands and formation energy have no values with spin–orbit coupling, since the further runs for that didn't find the crystal's magnetic state again.", "The sizes of their spin moments in μB with the coupling, and in brackets without it, are: Cu 0.24 (0.24), net 0.48 (0.47) per formula unit."]}}